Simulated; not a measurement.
{"formula": "Mg4PtCu", "space_group": "I422", "property": "Bader charges", "method": {"name": "r²SCAN, with Bader's analysis of the density", "program": "our DFT code", "known_error": "In our tests on over 100 crystals, our DFT code's and VASP's mean charges of an element differed by 0.01 e in the median, and by about 0.3 e at most, in perchlorates, where our DFT code's match a calculation with all the electrons."}, "notes": ["A Bader charge is not an oxidation state: in a salt it's usually smaller, and in an alloy it also counts how the atoms share the space.", "Our own script averages the atoms' charges, and gives any maximum of the density on a bond between two like atoms of a non-metal or metalloid to those atoms.", "Electrons between the atoms, as in an electride, count as an atom's unless the density has a maximum there.", "The values leave out spin–orbit coupling."], "values": {"mean_charges_e": {"Mg": 1.35, "Pt": -3.56, "Cu": -1.83}, "mean_basin_volumes_Å3": {"Mg": 8.9, "Pt": 43.9, "Cu": 29.5}}, "structure": {"cell": {"a": 6.409, "c": 5.303}, "sites": [["Mg", "8j", 0.3285, 0.8285, 0.25], ["Pt", "2a", 0, 0, 0], ["Cu", "2b", 0, 0, 0.5]], "relaxed_in": "r²SCAN", "starting_structure": "a calculated one from the Alexandria database"}, "ground_state": {"method": "r²SCAN", "program": "our DFT code", "energy_above_hull_meV_per_atom": 23, "magnetic_order": "none"}, "run_times": {"this_property": ["Our DFT code, r²SCAN single point with Bader charges (6 atoms, 768 k-points): 27 s on 4 vCPUs (AMD EPYC)."]}}